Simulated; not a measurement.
{"title": "Diffusion of N through Mo₃Al, as an interstitial", "series": ["Light impurities in Mo₃Al, between the sites", "N in intermetallic compounds, between the sites"], "method": "Plane-wave PAW DFT in VASP 6.6.1, in a neutral periodic cell of the ideal crystal, of fixed size, with no spin–orbit coupling. The supercells have no spin, though PBEsol tested the guest's main structures for a moment. The learned potentials PET-MAD-S 1.6 and PET-OMat-S 1.0 proposed structures and shaped the optimiser's steps, and give none of the values. r²SCAN relaxed them with quicker settings: a coarse 2×2×2 k-mesh, a smearing of 0.2 eV, a cutoff of 400 eV, and softer PAW datasets, some with fewer semicore shells. Those also gave the guest's force constants, by central differences with the host held still. Its final energies are single points at 500 eV, with the recommended or harder datasets, on a 4×4×4 mesh in the coarse mesh's density (Harris's energy), extrapolated from a smearing of 0.1 eV to none. For those each structure was given any symmetry that it had within 0.1 Å, and stretched to those datasets' lattice, which was relaxed at 800 eV. r²SCAN+rVV10, PBEsol and RPBE gave single points at those structures on the coarse mesh, stretched to each one's own lattice (for r²SCAN+rVV10 only to first order, by the pressure), and take r²SCAN's correction for the mesh and its force constants. Each relaxed its own gases and elements.", "search": "Between them the potentials found 14 forms and tried 110 paths. r²SCAN's runs on those that could matter numbered 27 for single points, 5 for relaxations and 11 for searches for saddles. Each new saddle that converged was followed down to its ends. Twenty random cases were searched again, harder and from another seed but with the same potentials. They gave no path that was over 0.02 eV (1%) lower. The guest may push out a host atom that stays near, but the crystal has no other defect. In a real film, grain boundaries are often much faster than the lattice.", "definitions": "A migration barrier is the highest saddle of the lowest path found on which the guest can travel without end in those directions, over its lowest form. Directions are on the conventional cell's three axes. The diffusivity is a lone interstitial's, from harmonic transition-state theory for each hop found, summed over the crystal's network of them. It counts only the guest's own vibrations, and leaves out the host's, tunnelling, recrossing, expansion, melting and changes of phase. The theory fails where a barrier is under a few kT, and an error of 0.1 eV is 0.75 decades at 400 °C. The activation energy and D₀ are those of the tangent to ln D against 1/kT. The permeability is the interstitials' steady flux times a film's thickness, with 1 bar of each named gas on one side and no guest on the other. It assumes a dilute solution, surfaces in equilibrium with the gases, and that no compound of the guest forms, so under a reactive gas it's only a coefficient, to be scaled down to the guest's real activity. A relaxation volume is the defect's swelling of the crystal at a fixed shape: the rise in the cell's pressure times its volume, over the bulk modulus for an even scaling of the perfect crystal. A free crystal's can differ much where the crystal is anisotropic or its atoms shift under pressure, and a small one even in sign. The strain energy is roughly what the even swelling would release, and hasn't been taken off.", "known_errors": "The main method was set against measurements of B, C, N or O in compounds: 1 of its activation energies was off by 8% (0.17 eV too high). That had too few cases for a verdict. Any other quantity here is unchecked. In tests, a still finer mesh moved barriers by up to 0.04 eV (3%) in eight cases, harder datasets at 600 eV by up to 0.01 eV (1%) in six, and a self-consistent density by as much in five. The fine mesh's own correction can be 0.2 eV (about 10%), so the path that the coarse one chose may not be quite the lowest. The cell's size wasn't tested. Relaxation volumes come from the coarse mesh, and were up to 12% off for five interstitials, and probably about 20% for copper's vacancy, though one doubtful test gave 50%. A hop that seemed to lie well under the highest had only one single point, which can miss its top.", "doubts": ["Some of these results are doubtful; see the notes after them."], "host": {"name": "Mo₃Al", "structure": "Cr₃Si type (A15)", "space_group": "Pm-3n (223)", "r²SCAN lattice constants, Å": [4.952, 4.952, 4.952], "r²SCAN bulk modulus, under a uniform stretch with no relaxation, GPa": 235, "supercell": "128 sites, about 14 Å or more from their images", "formation energy, eV per atom": {"r²SCAN": -0.26, "r²SCAN+rVV10": -0.25, "PBEsol": -0.24, "RPBE": -0.24}, "r²SCAN mean Bader charges, e": {"Mo": -0.4, "Al": 1.19}}, "traps": "In r²SCAN, the Al vacancy binds this guest by 1.59 eV. In r²SCAN, the Mo vacancy binds this guest by 1.76 eV. Such traps lower the effective diffusivity, but not the steady permeation by interstitials.", "values": {"migration barrier in all three dimensions, eV": {"static": {"r²SCAN": 0.35, "r²SCAN+rVV10": 0.33, "PBEsol": 0.36, "RPBE": 0.38}, "with zero-point energies": {"r²SCAN": 0.3, "r²SCAN+rVV10": 0.29, "PBEsol": 0.31, "RPBE": 0.33}}, "agreement": "r²SCAN, r²SCAN+rVV10, PBEsol and RPBE put the lowest static barrier from 0.33 to 0.38 eV, a spread of 14% of r²SCAN's value.", "diffusivity": {"log₁₀ D, with D in m²/s": {"100 °C": {"r²SCAN": -11.1, "r²SCAN+rVV10": -10.9, "PBEsol": -11.5, "RPBE": -11.8}, "400 °C": {"r²SCAN": -9.1, "r²SCAN+rVV10": -9.0, "PBEsol": -9.4, "RPBE": -9.5}, "800 °C": {"r²SCAN": -8.2, "r²SCAN+rVV10": -8.2, "PBEsol": -8.5, "RPBE": -8.5}}, "activation energy at 400 °C, eV": {"r²SCAN": 0.32, "r²SCAN+rVV10": 0.31, "PBEsol": 0.36, "RPBE": 0.38}, "log₁₀ D₀ at 400 °C, with D₀ in m²/s": {"r²SCAN": -6.7, "r²SCAN+rVV10": -6.7, "PBEsol": -6.8, "RPBE": -6.7}}, "log₁₀ of the permeability, in atoms m⁻¹ s⁻¹": {"under N₂": {"100 °C": {"r²SCAN": -9.7, "r²SCAN+rVV10": -8.4, "PBEsol": -6.0, "RPBE": -13.1}, "400 °C": {"r²SCAN": 3.0, "r²SCAN+rVV10": 3.7, "PBEsol": 4.9, "RPBE": 1.0}, "800 °C": {"r²SCAN": 8.9, "r²SCAN+rVV10": 9.3, "PBEsol": 10.0, "RPBE": 7.6}}, "under NH₃ and H₂": {"100 °C": {"r²SCAN": -12.9, "r²SCAN+rVV10": -11.7, "PBEsol": -12.6, "RPBE": -14.2}, "400 °C": {"r²SCAN": 3.7, "r²SCAN+rVV10": 4.4, "PBEsol": 3.8, "RPBE": 3.0}, "800 °C": {"r²SCAN": 11.6, "r²SCAN+rVV10": 12.1, "PBEsol": 11.6, "RPBE": 11.1}}}}, "the lowest form, in r²SCAN": {"form": "The guest lies 1.55 Å from the nearest site, which is one of Mo.", "guest's nearest atoms' distances, Å": {"Mo": [1.89, 1.94, 1.94, 2.14], "Al": [2.25]}, "guest's Bader charge, e": -1.5, "guest's Bader volume, Å³": 9.2, "quanta of the guest's vibrations, meV": [40, 51, 104], "relaxation volume, Å³": 10.9, "strain energy of the fixed cell, eV": 0.04, "atoms around the guest (x y z from it, Å)": "Mo -1.66 0.00 0.90; Mo 1.30 1.32 -0.58; Mo 1.30 -1.32 -0.58; Mo -1.33 0.00 -1.69; Al 1.08 0.00 1.98; Al -1.36 -2.52 -0.47; Al -1.36 2.52 -0.47; Al 1.15 0.00 -3.01; Mo -0.13 -2.51 2.03; Mo -0.13 2.51 2.03"}, "the highest saddle for travel in all three dimensions, in r²SCAN": {"on a hop in which": "the guest moves 2.16 Å", "form": "The guest lies 1.67 Å from the nearest site, which is one of Mo.", "guest's nearest atoms' distances, Å": {"Mo": [1.93, 1.96, 1.96], "Al": [2.13, 2.13]}, "guest's Bader charge, e": -1.72, "guest's Bader volume, Å³": 10.0, "quanta of the guest's vibrations across the path, meV": [21, 81], "relaxation volume, Å³": 9.1, "strain energy of the fixed cell, eV": 0.03, "atoms around the guest (x y z from it, Å)": "Mo 0.00 -1.36 1.36; Mo 1.34 0.09 -1.43; Mo -1.34 1.43 -0.09; Al -1.23 -1.17 -1.28; Al 1.23 1.28 1.17; Mo -2.50 -1.20 1.24; Mo 2.50 -1.24 1.20; Mo -1.28 1.31 2.45; Mo 1.28 -2.45 -1.31; Mo 1.27 2.57 -1.35; Mo -1.27 1.35 -2.57"}, "path": {"about": "These hops can be repeated without end, with any steps between forms that differ by under 0.35 Å, which are taken to have no barrier and aren't listed. Energies here are r²SCAN's with the quicker settings, which can be 0.1 eV or more off, over form A, which is the lowest. A form with no energy wasn't fully relaxed in DFT, and its shape may be a learned potential's. A is in none of these hops, so the barrier includes their forms' height over it, and reaching them from A may cost more.", "forms": {"A": {"energy, eV": 0.0, "form": "The guest lies 1.55 Å from the nearest site, which is one of Mo.", "guest's nearest atoms' distances, Å": {"Mo": [1.89, 1.94, 1.94, 2.14], "Al": [2.25]}}, "B": {"energy, eV": -0.03, "form": "The guest lies 1.56 Å from the nearest site, which is one of Mo.", "guest's nearest atoms' distances, Å": {"Mo": [1.88, 1.88, 2.08, 2.08]}}, "C": {"energy, eV": 0.12, "form": "The guest lies 1.63 Å from the nearest site, which is one of Mo.", "guest's nearest atoms' distances, Å": {"Al": [1.86], "Mo": [1.92, 1.92, 2.21, 2.29]}}}, "hops": [{"from": "B", "to": "B", "top, eV": null, "note": "No saddle was shown to join these forms. The path is a learned potential's or a straight one, which DFT checked only by single points."}, {"from": "B", "to": "C", "in which": "the guest moves 0.96 Å", "top, eV": 0.13}, {"from": "C", "to": "C", "in which": "the guest moves 0.85 Å", "top, eV": 0.36}, {"from": "C", "to": "B", "in which": "the guest moves 0.96 Å", "top, eV": 0.13}]}, "notes_on_the_results": {"doubts": ["The barrier rests on a hop that DFT checked only by single points, as no descent from a saddle confirmed it. Without that hop the quicker settings give 0.46 eV, in place of 0.36."]}, "run_times": ["a perfect crystal, relaxed in r²SCAN in VASP, 4 runs (1 to 8 atoms): 50 to 393 s each on 32 vCPUs (AMD EPYC, Intel Xeon).", "a perfect crystal, relaxed in PBEsol in VASP, 3 runs (1 to 8 atoms): 27 to 182 s each on 32 vCPUs (AMD EPYC).", "a perfect crystal, relaxed in RPBE in VASP, 3 runs (1 to 8 atoms): 27 to 259 s each on 32 vCPUs (AMD EPYC, Intel Xeon).", "a perfect crystal, relaxed in r²SCAN+rVV10 in VASP, 3 runs (1 to 8 atoms): 50 to 359 s each on 32 vCPUs (AMD EPYC, Intel Xeon).", "a reference gas, relaxed in r²SCAN in VASP, with its vibrations, 3 runs (2 to 4 atoms): 197 to 542 s each on 16 vCPUs (AMD EPYC).", "a reference gas, relaxed in PBEsol in VASP, with its vibrations, 3 runs (2 to 4 atoms): 131 to 211 s each on 16 vCPUs (AMD EPYC).", "a reference gas, relaxed in RPBE in VASP, with its vibrations, 3 runs (2 to 4 atoms): 90 to 210 s each on 16 vCPUs (AMD EPYC).", "a reference gas, relaxed in r²SCAN+rVV10 in VASP, with its vibrations, 3 runs (2 to 4 atoms): 550 to 1,448 s each on 16 vCPUs (AMD EPYC).", "single points in r²SCAN and r²SCAN+rVV10 in VASP, with Bader charges by critic2, and r²SCAN's levels on the fine mesh, 8 runs (128 to 129 atoms): 4,855 to 16,582 s each on 32 vCPUs (AMD EPYC, Intel Xeon).", "a PBEsol single point in VASP, on the coarse mesh, 8 runs (128 to 129 atoms): 1,587 to 3,063 s each on 16 vCPUs (AMD EPYC, Intel Xeon).", "a RPBE single point in VASP, on the coarse mesh, 8 runs (128 to 129 atoms): 1,434 to 2,500 s each on 16 vCPUs (AMD EPYC, Intel Xeon).", "a search for forms and paths with the learned potential PET-MAD-S 1.6, which only proposes structures (129 atoms): 5,269 s on 8 vCPUs (Intel Xeon).", "a search for forms and paths with the learned potential PET-OMat-S 1.0, which only proposes structures (129 atoms): 1,214 s on 8 vCPUs (AMD EPYC).", "the choice of the next runs, with any further paths from the learned potential PET-MAD-S 1.6, 14 runs: 2 to 461 s each on 4 vCPUs (AMD EPYC, Intel Xeon).", "a r²SCAN single point in VASP, to screen a proposed structure, 27 runs (129 atoms): 1,328 to 2,921 s each on 16 vCPUs (AMD EPYC, Intel Xeon).", "a r²SCAN relaxation in VASP, with the guest's force constants, 5 runs (129 atoms): 5,401 to 19,921 s each on 32 vCPUs (AMD EPYC, Intel Xeon).", "a r²SCAN search for a saddle in VASP, with the guest's force constants and a descent to its ends, 10 runs (129 atoms): 4,075 to 33,206 s each on 32 vCPUs (AMD EPYC, Intel Xeon).", "a r²SCAN search for a saddle in VASP, from an elastic band, with the guest's force constants and a descent to its ends (129 atoms): 17,370 s on 32 vCPUs (Intel Xeon).", "PBEsol single points in VASP, with and without spin, 2 runs (129 atoms): 3,904 to 4,730 s each on 16 vCPUs (Intel Xeon)."]}